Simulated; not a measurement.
{"material": "amorphous Zn₅₂In₂₆Sn₁₅Si₇ oxide", "family": "amorphous oxide semiconductors", "design": {"base": "Zn", "second": "Si", "second_percent": 7, "third": "In", "third_percent": 26, "fourth": "Sn", "fourth_percent": 15}, "nominal_atomic_percent": {"In": 11.06, "O": 57.45, "Si": 2.98, "Sn": 6.38, "Zn": 22.13}, "method": "One cell of this glass, which learned potentials quenched from the melt and DFT then relaxed. One cell's values scatter about the glass's. Springs kept the hot anions from pairing. So fast a quench leaves more disorder than a real glass has, and the composition may really crystallise or unmix. VASP then calculated the cells in r²SCAN+rVV10 at one k-point, without spin. A cell counts as relaxed if no force is over 0.15 eV/Å. A learned potential proposes how the ions follow a strain or a field, and directions in which it slides are pinned. That can leave one cell's modulus a fifth too high. The moduli are Voigt's averages, an upper bound. Neighbours are counted within 1.32 times the cation's usual distance to its three nearest anions, and their means are over the cations. The mean bond length averages each kind of bond's median. The formation energy is from the elements' crystals and molecules, whose runs had their own cutoff and k-meshes, with no correction. The electrons' responses are plain r²SCAN's. ε∞ is from our DFT code, by perturbation theory on a 3×3×3 mesh, with the cells as VASP had relaxed them. The ions' part of κ is VASP's, with Born charges from a finite field at one k-point. The spectrum is VASP's, of independent electrons on a 3×3×3 mesh, with the empty bands raised by HSE06's shift. Tauc's line is fitted where α is 30,000 to 200,000 per cm, and no gap is given where it ends well below the cells' lowest transitions. The index is at 633 nm, from our DFT code's ε∞, with that spectrum's dispersion.", "check_against_measurements": {"summary": "Against measurements on dense films and bulk glasses of oxides and oxynitrides, this method's mean error, and its root-mean-square error in a change, were: density 1% low and 5% (45 cases); Young's modulus 18% low and 21% (29 cases); index 1% high and 3% (34 cases); dielectric constant κ 3% low and 37% (76 cases); Tauc gap 13% low and 23% (31 cases, and 1 with no value). Over amorphous materials of all sorts, they were 1% high and 2% for 50 bond lengths, and 1% high and 13% for 53 coordination numbers. No formation energy or thermal conductivity was compared. Those cases had ε∞ from VASP's finite field at one k-point, so the index and κ with our DFT code's ε∞ haven't been compared with measurements.", "properties": {"density": {"bar": "met", "least_change_taken_as_resolved": "12%"}, "Young's modulus": {"bar": "missed, with an error in a change of 21% (23% among films), against a bar of 11% and 64% for predicting no change", "least_change_taken_as_resolved": "26%"}, "refractive index": {"bar": "missed, with an error in a change of 4.1% among films, against a bar of 3.5% and 19% for predicting no change", "least_change_taken_as_resolved": "7%"}, "dielectric constant κ": {"bar": "missed, with an error in a change of 37% (45% among films), against a bar of 15% and 90% for predicting no change", "least_change_taken_as_resolved": "57%"}, "mean bond length": {"bar": "missed, with an error in a change of 2.7% among films, against a bar of 2% and 22% for predicting no change", "least_change_taken_as_resolved": "4%"}, "mean coordination number": {"bar": "missed, with an error in a change of 13% (15% among films), against a bar of 10% and 69% for predicting no change", "least_change_taken_as_resolved": "17%"}}}, "atoms_in_the_cell": {"In": 12, "O": 59, "Si": 3, "Sn": 6, "Zn": 23}, "density_g_per_cm3": 6.027, "youngs_modulus_gpa": 102.601, "mean_coordination": 4.886, "mean_bond_length_angstrom": 2.024, "formation_energy_ev_per_atom": -1.791, "static_dielectric_constant": 13.437, "refractive_index": 2.118, "bulk_modulus_gpa": 103.523, "shear_modulus_gpa": 38.433, "electronic_dielectric_constant": 4.22, "hse06_gap_between_levels_at_gamma_ev": 2.167, "failures": [], "structure_from_the_learned_potential": {"cubic_cell_side_angstrom": 10.854, "positions_angstrom": {"In": [[5.798, 0.367, 8.001], [3.969, 6.62, 10.36], [5.143, 2.568, 2.346], [1.478, 2.891, 2.972], [9.774, 5.075, 9.084], [2.858, 3.139, 10.571], [10.269, 1.857, 9.502], [1.832, 10.807, 0.039], [1.32, 7.222, 6.76], [3.355, 1.852, 5.635], [4.096, 9.399, 5.368], [1.112, 10.549, 7.45]], "O": [[0.114, 8.382, 8.223], [2.269, 6.26, 5.048], [3.269, 4.066, 3.666], [0.203, 10.472, 2.464], [10.18, 3.227, 7.972], [6.257, 8.697, 1.588], [4.749, 0.52, 4.852], [10.844, 6.636, 10.231], [10.751, 10.35, 5.639], [0.405, 9.184, 10.783], [4.912, 3.067, 9.834], [1.065, 1.842, 10.727], [8.987, 7.223, 1.243], [6.11, 0.413, 10.027], [7.781, 3.953, 9.081], [3.274, 4.05, 6.183], [7.164, 3.544, 1.287], [2.524, 8.936, 6.751], [6.695, 5.798, 2.778], [0.502, 5.475, 7.53], [4.803, 5.899, 4.818], [2.742, 9.405, 3.823], [4.934, 8.418, 9.916], [9.634, 5.393, 3.134], [2.621, 5.15, 0.074], [4.619, 1.902, 7.284], [7.468, 6.646, 5.259], [2.294, 7.69, 9.402], [6.063, 3.075, 4.179], [2.469, 3.562, 8.539], [8.358, 9.151, 6.612], [10.13, 2.512, 2.777], [8.529, 10.428, 1.544], [10.033, 4.303, 0.181], [10.123, 0.214, 8.308], [2.245, 1.243, 3.936], [10.504, 7.084, 5.433], [0.618, 3.837, 5.01], [5.327, 9.366, 7.098], [4.795, 5.744, 8.601], [8.446, 4.174, 5.615], [0.618, 7.564, 2.211], [6.141, 4.23, 6.888], [5.838, 8.777, 4.248], [8.242, 8.978, 9.936], [7.935, 0.464, 4.142], [7.438, 1.289, 6.901], [1.182, 4.88, 2.364], [3.802, 7.06, 1.809], [3.244, 9.943, 1.197], [5.579, 0.49, 2.188], [3.15, 2.177, 1.595], [1.566, 1.65, 6.678], [8.458, 6.437, 8.122], [6.521, 5.983, 0.08], [8.736, 8.708, 3.462], [8.563, 1.727, 10.628], [2.575, 10.61, 8.966], [4.878, 4.451, 1.511]], "Si": [[0.735, 7.969, 9.693], [3.395, 5.103, 4.902], [6.389, 4.995, 1.359]], "Sn": [[7.009, 9.984, 2.939], [1.099, 3.602, 7.004], [9.997, 8.938, 1.688], [4.448, 3.829, 8.008], [10.605, 5.863, 1.311], [6.53, 4.859, 5.008]], "Zn": [[9.048, 3.014, 1.216], [6.771, 2.632, 10.21], [6.724, 5.599, 8.768], [8.333, 6.806, 3.292], [9.664, 8.8, 5.163], [1.134, 10.481, 4.184], [5.094, 9.886, 0.339], [5.342, 7.384, 2.89], [2.43, 8.344, 2.208], [3.624, 0.19, 2.82], [6.521, 1.417, 5.121], [8.929, 8.402, 8.309], [9.079, 6.041, 6.282], [9.644, 3.701, 4.229], [9.501, 0.718, 2.98], [9.024, 0.163, 6.687], [6.744, 8.327, 6.01], [7.287, 7.771, 0.158], [7.888, 3.181, 7.304], [7.957, 10.735, 10.514], [3.092, 5.267, 1.976], [0.541, 5.81, 4.139], [3.677, 9.007, 8.561]]}}, "structure_relaxed_by_dft": {"cubic_cell_side_angstrom": 10.839, "positions_angstrom": {"In": [[5.785, 0.379, 8.0], [3.98, 6.614, 10.359], [5.151, 2.542, 2.346], [1.467, 2.873, 2.948], [9.754, 5.079, 9.07], [2.855, 3.138, 10.564], [10.26, 1.876, 9.501], [1.808, 10.8, 0.077], [1.318, 7.22, 6.74], [3.353, 1.884, 5.589], [4.095, 9.396, 5.366], [1.125, 10.548, 7.449]], "O": [[0.128, 8.374, 8.204], [2.262, 6.265, 5.026], [3.259, 4.037, 3.68], [0.222, 10.446, 2.431], [10.156, 3.225, 7.952], [6.25, 8.67, 1.599], [4.734, 0.528, 4.818], [10.829, 6.624, 10.211], [10.74, 10.342, 5.641], [0.395, 9.172, 10.764], [4.899, 3.051, 9.812], [1.055, 1.858, 10.746], [8.963, 7.197, 1.228], [6.104, 0.43, 10.018], [7.773, 3.96, 9.075], [3.266, 4.073, 6.189], [7.145, 3.525, 1.289], [2.53, 8.933, 6.752], [6.684, 5.768, 2.785], [0.508, 5.476, 7.525], [4.797, 5.902, 4.802], [2.736, 9.37, 3.828], [4.957, 8.409, 9.914], [9.612, 5.373, 3.123], [2.618, 5.151, 0.073], [4.621, 1.906, 7.245], [7.46, 6.641, 5.251], [2.307, 7.69, 9.41], [6.045, 3.067, 4.18], [2.455, 3.543, 8.533], [8.355, 9.15, 6.605], [10.121, 2.496, 2.77], [8.516, 10.414, 1.538], [10.023, 4.285, 0.17], [10.122, 0.228, 8.311], [2.222, 1.232, 3.924], [10.496, 7.082, 5.417], [0.617, 3.834, 5.007], [5.324, 9.369, 7.096], [4.767, 5.743, 8.582], [8.431, 4.163, 5.607], [0.616, 7.544, 2.203], [6.132, 4.241, 6.881], [5.832, 8.769, 4.255], [8.243, 8.96, 9.927], [7.926, 0.462, 4.139], [7.433, 1.291, 6.906], [1.179, 4.863, 2.36], [3.805, 7.038, 1.812], [3.234, 9.915, 1.198], [5.575, 0.474, 2.161], [3.158, 2.149, 1.593], [1.581, 1.648, 6.662], [8.443, 6.434, 8.101], [6.477, 5.969, 0.08], [8.732, 8.695, 3.448], [8.557, 1.722, 10.618], [2.568, 10.606, 8.985], [4.86, 4.424, 1.52]], "Si": [[0.742, 7.959, 9.678], [3.387, 5.105, 4.897], [6.367, 4.978, 1.359]], "Sn": [[7.0, 9.965, 2.938], [1.094, 3.598, 6.994], [9.973, 8.917, 1.662], [4.434, 3.823, 7.993], [10.59, 5.847, 1.303], [6.523, 4.854, 4.994]], "Zn": [[9.03, 3.006, 1.223], [6.765, 2.627, 10.192], [6.703, 5.594, 8.707], [8.316, 6.797, 3.278], [9.65, 8.798, 5.147], [1.125, 10.448, 4.172], [5.085, 9.887, 0.361], [5.333, 7.362, 2.911], [2.428, 8.319, 2.205], [3.609, 0.182, 2.816], [6.519, 1.416, 5.126], [8.932, 8.397, 8.295], [9.077, 6.034, 6.262], [9.632, 3.684, 4.227], [9.492, 0.708, 2.962], [9.021, 0.173, 6.686], [6.742, 8.321, 6.013], [7.233, 7.763, 0.131], [7.89, 3.179, 7.298], [7.952, 10.721, 10.488], [3.088, 5.25, 1.983], [0.535, 5.812, 4.12], [3.683, 9.006, 8.563]]}}, "run_times": ["r²SCAN response to a field in our DFT code, 4 runs (99 to 103 atoms): 28 to 44 s each on one H100."]}